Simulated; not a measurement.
{"formula": "RaF2", "space_group": "Fm-3m", "property": "spin–orbit splittings at the band edges", "method": {"name": "r²SCAN with spin–orbit coupling", "program": "dft", "known_error": "In our tests on 11 semiconductors with no atom heavier than tellurium, r²SCAN's split-off energies were typically 5% under the measured ones (in Carrier and Wei, arXiv:cond-mat/0403409), while its gaps are usually too narrow, and its spin splittings have had only one test against measurement (Sakano et al., arXiv:1205.3005)."}, "notes": ["The bands, and so the gap, were made self-consistent with spin–orbit coupling, with no atom moved.", "The crystal has an inversion, which with time reversal keeps every level twofold, so no band's spins are split.", "The remaining notes are on the crystal's structure and ground state.", "Nearly all the compounds of Ra from which the hull is built are copies of like elements' compounds, so a missing competing phase is likelier than usual.", "The gap of a halide in r²SCAN is typically 25 to 35% too narrow, by our tests.", "With spin–orbit coupling a gap in r²SCAN is usually too narrow, so it needn't be nearer the real one than the gap without."], "structure": {"cell": {"a": 6.391}, "sites": [["Ra", "4a", 0, 0, 0], ["F", "8c", 0.25, 0.25, 0.25]], "relaxed_in": "r²SCAN", "starting_structure": "a measured one from the Crystallography Open Database"}, "values": {"r²SCAN_gap_without_the_coupling_eV": 6.61, "r²SCAN_gap_with_the_coupling_eV": 6.42, "valence_top_at": "X", "conduction_bottom_at": "Γ", "valence_spin_splitting_meV": 0, "valence_spin_splitting_coefficient_α_eV_Å": 0, "conduction_spin_splitting_meV": 0, "conduction_spin_splitting_coefficient_α_eV_Å": 0}, "ground_state": {"method": "r²SCAN", "program": "dft", "energy_above_hull_meV_per_atom": 0, "magnetic_order": "none"}, "notes_on_the_results": {"notes": ["Without the coupling, neither edge is a threefold level that lies clear of the other bands, so no split-off energy is given."]}, "run_times": {"this_property": ["r²SCAN+SOC single point with band energies (3 atoms, 5×5×5 k-mesh, with a search for the band edges over many further k-points): 12 s on 4 vCPUs (AMD EPYC)."]}}